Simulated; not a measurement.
{"formula": "CdSb", "space_group": "Pbca", "property": "relaxed structure and ground state", "method": {"name": "OFR2", "program": "VASP 6.6.1", "in_general": "The crystal is relaxed with density functional theory in VASP, a plane-wave PAW code, using OFR2, a meta-GGA functional that takes the density's Laplacian in place of the orbitals' kinetic energy, with spin. DFT starts from a learned potential's guess (PET-MAD or PET-OMat) where that lies near the starting structure, and from the starting structure too where the guess goes far. A few collinear magnetic orders are tried wherever a moment survives, and the relaxation keeps the starting symmetry unless such an order lowers it. All this is at 0 K, for perfectly ordered crystals, without zero-point energy, spin–orbit coupling, a Hubbard U or long-range dispersion forces. VASP gives the energies, forces and stresses, and our own optimiser moves the atoms and the cell, with the stress corrected for the finite cutoff. In our tests 14 of 17 magnets with up to four atoms gave a result, for 4 to 38 core-hours each, and most larger ones hadn't after three hours on 16 CPUs. Its stress missed its energy's slope by enough to move the volumes of elemental H, Mn and Fe by 4 to 5%, and its forces on Zr were noisy by up to 0.08 eV/Å. Two elements that it doesn't take here converged in it to energies that seem too low by over 0.1 eV per atom, and a compound could do the same.", "caveats": ["In our tests this functional took one or more elements, which it isn't run on, to energies that seem too low by over 0.1 eV per atom. A compound could do the same."]}, "values": {"volume_Å3_per_atom": 28.49, "density_g_per_cm3": 6.82, "formation_energy_eV_per_atom": -0.067, "band_gap_eV": 0.24, "least_direct_gap_eV": 0.49, "magnetic_order": "none"}, "structure": {"cell": {"a": 6.469, "b": 8.228, "c": 8.564}, "sites": [["Cd", "8c", 0.0464, 0.1192, 0.1335], ["Sb", "8c", 0.1392, 0.5749, 0.8966]], "relaxed_in": "OFR2", "starting_structure": "a measured one from the Crystallography Open Database", "before_relaxation": {"space_group": "Pbca", "cell": {"a": 6.471, "b": 8.253, "c": 8.526}, "sites": [["Cd", "8c", 0.044, 0.119, 0.128], ["Sb", "8c", 0.136, 0.572, 0.892]]}}, "measured": ["Measured at an unlisted temperature: a = 6.471 Å, b = 8.253 Å and c = 8.526 Å (Wyckoff, Crystal Structures, volume 1, 1963; COD 9008881). The relaxed volume is 0.1% larger. In the measured cell, the relaxed fractional coordinates put every atom within 0.05 Å of its measured place."], "notes_on_the_results": {"notes": ["Relaxed CdSb: space group Pbca, 16 atoms in the primitive cell, 28.49 Å³ per atom, 6.82 g/cm³", "Neighbours: Cd has 4 Sb at 2.80 to 3.09 Å and 1 Cd at 3.07 Å. Sb has 4 Cd at 2.80 to 3.09 Å and 1 Sb at 2.81 Å.", "Formation energy: −0.067 eV per atom, from hcp Cd (space group P6_3/mmc) and rhombohedral Sb (space group R-3m).", "Magnetism: no moments survive from a start with parallel spins.", "Band gap (OFR2): 0.24 eV, indirect, from a point near k = (0.43, 0, 0) to a point near k = (0.27, 0.23, 0.13). At their nearest, the two edges' k-points lie 0.25 Å⁻¹ apart. The least direct gap is 0.49 eV, at a point near k = (0.48, 0, 0). Here k is in the reciprocal axes of the conventional cell."]}, "run_times": {"this_calculation": ["VASP, OFR2 single point, 3 runs (16 atoms): from 3.3 min (3×3×3 k-mesh, spin-polarised, light settings) to 12 min (64 k-points) on 16 vCPUs (AMD EPYC), summing to 22 min.", "The learned potential PET-OMat, finite-difference Hessian to precondition DFT's relaxation (16 atoms): 15 s on 4 vCPUs (AMD EPYC).", "VASP, OFR2 relaxation (16 atoms, 24 k-points, 4 steps): 16 min on 16 vCPUs (AMD EPYC).", "VASP, OFR2 single point with band energies (16 atoms, 54 k-points, bands at 170 k-points): 31 min on 16 vCPUs (AMD EPYC).", "Together these used 18 vCPU-hours."]}}